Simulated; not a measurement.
{"material": "RuAl(110) on Mo-ended MoB₂(0001) (rhombohedral MoB₂ structure)", "family": "metal films on borides", "design": {"metal": "RuAl(110)", "substrate": "MoB2(0001):Mo"}, "interface": "RuAl(110) on Mo-ended MoB₂(0001) (rhombohedral MoB₂ structure)", "metal_structure": "caesium chloride", "model": "A clean film on a clean face, at 0 K. It is strained to a common cell with at least six of its atoms to a layer, and never to a smaller one or a multiple of that, even where the two lattices match, so it usually meets the face at many different sites. The work of adhesion is the work to part them, or twice the metal's surface energy if that is less. The contact angle follows from it by the Young–Dupré equation.", "method": "r²SCAN+rVV10 with PAW at 450 eV, in the DFT code. The learned potential PET-MAD searched for the face's reconstruction and the film's placing, and DFT relaxed the lowest that it found, with the ceramic's lower half held and the film's outer layers rigid. There is no dipole correction. Each material's crystal and surface energy, and an insulator's band edges, were calculated once beforehand, and aren't among this design's timed runs.", "check_against_measurements": {"summary": "The work of adhesion was compared with published wetting, mostly read at second hand (Samsonov 1973, Passerone 2006 and 2007, and others). Nearly all is of liquid drops, whose works were divided by 0.78, the median ratio of the liquids' measured tensions to the calculated surface energies. On 18 pairs, changes were 1.21 J/m² off, against 1.36 for predicting none. All 18 were calculated to wet fully, though 13 were measured at over 90°, perhaps on oxidised faces. Each value is then twice the metal's surface energy, whatever the substrate. With one disputed pair, Cu on TiB₂, the method is no better than predicting no change. The height is unchecked. Those pairs are all on TiB₂, ZrB₂ and HfB₂, so the other borides are unchecked, as are films of Sb, Bi and compounds.", "properties": {"work of adhesion": {"bar": "missed, with an error in a change of 1.21 J/m² where at most 0.45 was allowed, and 55% of signs right where 80% were needed", "least_change_taken_as_resolved": "1.3 J/m²"}}}, "warnings": ["This face's ending names its highest atoms, or an ionic crystal's highest cation, which needn't make up its whole outer plane.", "The film is perfectly ordered, and none of its elements is let gather at a face. Its contact angle is only formal."], "work_of_adhesion_J_per_m2": 4.82, "work_to_part_J_per_m2": 4.82, "work_to_part_before_sides_relax_J_per_m2": 5.22, "work_to_part_by_PET_MAD_J_per_m2": 4.4, "given_back_as_sides_relax_J_per_m2": {"film": 0.24, "ceramic": 0.16}, "contact_angle_degrees": 38, "metal_surface_energy_J_per_m2": 2.7, "ceramic_surface_energy_mean_of_both_faces_J_per_m2": 3.67, "first_layer_above_highest_ceramic_atom_angstrom": 2.27, "first_layer_to_nearest_ceramic_atom": {"Al–B": {"least_angstrom": 3.92, "mean_angstrom": 4.11, "film_atoms": 6, "film_atoms_near_the_least": 5, "near_means_within_angstrom": 0.35}, "Al–Mo": {"least_angstrom": 2.58, "mean_angstrom": 2.71, "film_atoms": 6, "film_atoms_near_the_least": 6, "near_means_within_angstrom": 0.35}, "Ru–B": {"least_angstrom": 3.72, "mean_angstrom": 3.82, "film_atoms": 6, "film_atoms_near_the_least": 6, "near_means_within_angstrom": 0.35}, "Ru–Mo": {"least_angstrom": 2.41, "mean_angstrom": 2.54, "film_atoms": 6, "film_atoms_near_the_least": 6, "near_means_within_angstrom": 0.35}}, "in_the_top_angstrom_of_a_cell_of_the_bare_face": "1 Mo", "area_angstrom2": 78.4, "film_principal_strains": [0.0318, 0.0109], "angle_as_laid_between_film_shortest_in_plane_bond_and_face_shortest_repeat_degrees": 19.1, "k_mesh": [5, 2, 1], "crystals": ["MoB₂ is indexed in R-3m, with a = 3.010 Å, c = 20.848 Å, as DFT relaxed it. It started from the Materials Project's entry mp-2331, which PET-MAD relaxed first.", "RuAl is indexed in Pm-3m, with a = 2.977 Å, as DFT relaxed it. It started from the Crystallography Open Database's entry 1527371, which PET-MAD relaxed first."], "structure_relaxed_by_PET_MAD": {"cell_angstrom": [[0.0, 5.213, 0.0], [-15.048, 0.0, 0.0], [0.0, 0.0, 31.923]], "elements": ["B", "B", "B", "B", "B", "B", "B", "B", "B", "B", "B", "B", "B", "B", "B", "B", "B", "B", "B", "B", "Mo", "Mo", "Mo", "Mo", "Mo", "Mo", "Mo", "Mo", "Mo", "Mo", "B", "B", "B", "B", "B", "B", "B", "B", "B", "B", "B", "B", "B", "B", "B", "B", "B", "B", "B", "B", "Mo", "Mo", "Mo", "Mo", "Mo", "Mo", "Mo", "Mo", "Mo", "Mo", "B", "B", "B", "B", "B", "B", "B", "B", "B", "B", "B", "B", "B", "B", "B", "B", "B", "B", "B", "B", "Mo", "Mo", "Mo", "Mo", "Mo", "Mo", "Mo", "Mo", "Mo", "Mo", "B", "B", "B", "B", "B", "B", "B", "B", "B", "B", "B", "B", "B", "B", "B", "B", "B", "B", "B", "B", "Mo", "Mo", "Mo", "Mo", "Mo", "Mo", "Mo", "Mo", "Mo", "Mo", "Al", "Al", "Al", "Al", "Al", "Al", "Ru", "Ru", "Ru", "Ru", "Ru", "Ru", "Al", "Al", "Al", "Al", "Al", "Al", "Ru", "Ru", "Ru", "Ru", "Ru", "Ru", "Al", "Al", "Al", "Al", "Al", "Al", "Ru", "Ru", "Ru", "Ru", "Ru", "Ru", "Al", "Al", "Al", "Al", "Al", "Al", "Ru", "Ru", "Ru", "Ru", "Ru", "Ru"], "positions_angstrom": [[-10.533, 0.872, 5.5], [-12.038, 3.478, 5.5], [-7.523, 0.872, 5.5], [-9.028, 3.478, 5.5], [-4.514, 0.872, 5.5], [-6.018, 3.478, 5.5], [-1.504, 0.872, 5.5], [-3.009, 3.478, 5.5], [-13.542, 0.872, 5.5], [-15.047, 3.478, 5.5], [-12.038, 0.003, 5.51], [-13.542, 2.61, 5.51], [-9.028, 0.003, 5.51], [-10.533, 2.61, 5.51], [-6.018, 0.003, 5.51], [-7.523, 2.61, 5.51], [-3.009, 0.003, 5.51], [-4.514, 2.61, 5.51], [-15.047, 0.003, 5.51], [-1.504, 2.61, 5.51], [-12.038, 1.74, 7.093], [-13.543, 4.346, 7.093], [-9.028, 1.74, 7.093], [-10.533, 4.346, 7.093], [-6.019, 1.74, 7.093], [-7.524, 4.346, 7.093], [-3.009, 1.74, 7.093], [-4.514, 4.346, 7.093], [-15.048, 1.74, 7.093], [-1.504, 4.346, 7.093], [-12.038, 0.001, 8.689], [-13.543, 2.608, 8.689], [-9.029, 0.001, 8.689], [-10.534, 2.608, 8.689], [-6.019, 0.001, 8.689], [-7.524, 2.608, 8.689], [-3.01, 0.001, 8.689], [-4.514, 2.608, 8.689], [0.0, 0.001, 8.689], [-1.505, 2.608, 8.689], [-12.037, 1.739, 9.286], [-13.542, 4.345, 9.286], [-9.028, 1.739, 9.286], [-10.532, 4.345, 9.286], [-6.018, 1.739, 9.286], [-7.523, 4.345, 9.286], [-3.008, 1.739, 9.286], [-4.513, 4.345, 9.286], [-15.047, 1.739, 9.286], [-1.504, 4.345, 9.286], [-12.038, 0.0, 10.894], [-13.543, 2.606, 10.894], [-9.029, 0.0, 10.894], [-10.534, 2.606, 10.894], [-6.019, 0.0, 10.894], [-7.524, 2.606, 10.894], [-3.01, 0.0, 10.894], [-4.514, 2.606, 10.894], [0.0, 0.0, 10.894], [-1.505, 2.606, 10.894], [-12.038, 1.737, 12.448], [-13.544, 4.339, 12.447], [-9.031, 1.742, 12.446], [-10.535, 4.346, 12.447], [-6.022, 1.741, 12.441], [-7.527, 4.348, 12.441], [-3.009, 1.732, 12.443], [-4.515, 4.342, 12.44], [-0.0, 1.73, 12.446], [-1.503, 4.337, 12.446], [-10.534, 0.872, 12.495], [-12.038, 3.474, 12.494], [-7.527, 0.875, 12.491], [-9.03, 3.48, 12.497], [-4.515, 0.868, 12.488], [-6.021, 3.478, 12.488], [-1.504, 0.861, 12.495], [-3.008, 3.47, 12.491], [-13.543, 0.864, 12.498], [0.0, 3.469, 12.495], [-12.038, -0.001, 14.046], [-13.546, 2.6, 14.045], [-9.028, 0.013, 14.047], [-10.534, 2.613, 14.047], [-6.022, 0.01, 14.028], [-7.524, 2.626, 14.044], [-3.015, -0.014, 14.042], [-4.513, 2.605, 14.032], [-15.047, -0.014, 14.053], [-1.504, 2.588, 14.046], [-10.532, 0.877, 15.626], [-12.049, 3.478, 15.626], [-7.533, 0.903, 15.622], [-9.026, 3.508, 15.668], [-4.522, 0.869, 15.617], [-6.024, 3.507, 15.624], [-1.51, 0.831, 15.63], [-3.012, 3.445, 15.624], [-13.552, 0.856, 15.659], [-0.002, 3.448, 15.635], [-12.039, -0.004, 16.282], [-13.559, 2.595, 16.286], [-9.016, 0.028, 16.296], [-10.548, 2.614, 16.29], [-6.047, 0.035, 16.254], [-7.516, 2.672, 16.285], [-3.056, -0.04, 16.273], [-4.509, 2.61, 16.262], [0.009, -0.029, 16.316], [-1.51, 2.534, 16.281], [-10.492, 0.873, 17.813], [-12.059, 3.491, 17.815], [-7.492, 1.033, 17.797], [-9.082, 3.482, 17.842], [-4.597, 0.88, 17.808], [-5.904, 3.56, 17.821], [-1.586, 0.722, 17.829], [-2.993, 3.396, 17.81], [-13.48, 0.898, 17.824], [-0.027, 3.401, 17.824], [-16.434, 4.071, 20.192], [-13.931, 5.625, 20.346], [-18.929, 7.39, 20.188], [-23.945, 3.84, 20.409], [-21.415, 5.442, 20.185], [-26.439, 7.334, 20.165], [-16.272, 6.737, 20.088], [-13.807, 3.067, 20.017], [-18.91, 4.783, 20.002], [-23.991, 6.381, 20.018], [-21.608, 2.8, 20.069], [-26.43, 4.747, 20.014], [-17.672, 5.665, 22.21], [-15.122, 7.411, 22.277], [-20.177, 3.854, 22.205], [-25.195, 5.601, 22.254], [-22.718, 7.298, 22.28], [-27.697, 3.892, 22.248], [-15.178, 4.781, 22.252], [-27.676, 6.492, 22.26], [-17.674, 3.05, 22.225], [-22.662, 4.718, 22.267], [-20.182, 6.472, 22.211], [-25.232, 2.986, 22.268], [-16.417, 3.878, 24.318], [-13.909, 5.616, 24.318], [-18.925, 7.354, 24.318], [-23.941, 3.878, 24.318], [-21.433, 5.616, 24.318], [-26.449, 7.354, 24.318], [-16.417, 6.485, 24.318], [-13.909, 3.01, 24.318], [-18.925, 4.747, 24.318], [-23.941, 6.485, 24.318], [-21.433, 3.01, 24.318], [-26.449, 4.747, 24.318], [-17.671, 5.616, 26.423], [-15.163, 7.353, 26.423], [-20.179, 3.878, 26.423], [-25.195, 5.616, 26.423], [-22.687, 7.353, 26.423], [-27.703, 3.878, 26.423], [-15.163, 4.747, 26.423], [-27.703, 6.485, 26.423], [-17.671, 3.01, 26.423], [-22.687, 4.747, 26.423], [-20.179, 6.485, 26.423], [-25.195, 3.01, 26.423]]}, "structure_relaxed_by_DFT": {"cell_angstrom": [[0.0, 5.213, 0.0], [-15.048, 0.0, 0.0], [0.0, 0.0, 31.923]], "elements": ["B", "B", "B", "B", "B", "B", "B", "B", "B", "B", "B", "B", "B", "B", "B", "B", "B", "B", "B", "B", "Mo", "Mo", "Mo", "Mo", "Mo", "Mo", "Mo", "Mo", "Mo", "Mo", "B", "B", "B", "B", "B", "B", "B", "B", "B", "B", "B", "B", "B", "B", "B", "B", "B", "B", "B", "B", "Mo", "Mo", "Mo", "Mo", "Mo", "Mo", "Mo", "Mo", "Mo", "Mo", "B", "B", "B", "B", "B", "B", "B", "B", "B", "B", "B", "B", "B", "B", "B", "B", "B", "B", "B", "B", "Mo", "Mo", "Mo", "Mo", "Mo", "Mo", "Mo", "Mo", "Mo", "Mo", "B", "B", "B", "B", "B", "B", "B", "B", "B", "B", "B", "B", "B", "B", "B", "B", "B", "B", "B", "B", "Mo", "Mo", "Mo", "Mo", "Mo", "Mo", "Mo", "Mo", "Mo", "Mo", "Al", "Al", "Al", "Al", "Al", "Al", "Ru", "Ru", "Ru", "Ru", "Ru", "Ru", "Al", "Al", "Al", "Al", "Al", "Al", "Ru", "Ru", "Ru", "Ru", "Ru", "Ru", "Al", "Al", "Al", "Al", "Al", "Al", "Ru", "Ru", "Ru", "Ru", "Ru", "Ru", "Al", "Al", "Al", "Al", "Al", "Al", "Ru", "Ru", "Ru", "Ru", "Ru", "Ru"], "positions_angstrom": [[-10.533, 0.872, 5.5], [-12.038, 3.478, 5.5], [-7.523, 0.872, 5.5], [-9.028, 3.478, 5.5], [-4.514, 0.872, 5.5], [-6.018, 3.478, 5.5], [-1.504, 0.872, 5.5], [-3.009, 3.478, 5.5], [-13.542, 0.872, 5.5], [-15.047, 3.478, 5.5], [-12.038, 0.003, 5.51], [-13.542, 2.61, 5.51], [-9.028, 0.003, 5.51], [-10.533, 2.61, 5.51], [-6.018, 0.003, 5.51], [-7.523, 2.61, 5.51], [-3.009, 0.003, 5.51], [-4.514, 2.61, 5.51], [-15.047, 0.003, 5.51], [-1.504, 2.61, 5.51], [-12.038, 1.74, 7.093], [-13.543, 4.346, 7.093], [-9.028, 1.74, 7.093], [-10.533, 4.346, 7.093], [-6.019, 1.74, 7.093], [-7.524, 4.346, 7.093], [-3.009, 1.74, 7.093], [-4.514, 4.346, 7.093], [-15.048, 1.74, 7.093], [-1.504, 4.346, 7.093], [-12.038, 0.001, 8.689], [-13.543, 2.608, 8.689], [-9.029, 0.001, 8.689], [-10.534, 2.608, 8.689], [-6.019, 0.001, 8.689], [-7.524, 2.608, 8.689], [-3.01, 0.001, 8.689], [-4.514, 2.608, 8.689], [0.0, 0.001, 8.689], [-1.505, 2.608, 8.689], [-12.037, 1.739, 9.286], [-13.542, 4.345, 9.286], [-9.028, 1.739, 9.286], [-10.532, 4.345, 9.286], [-6.018, 1.739, 9.286], [-7.523, 4.345, 9.286], [-3.008, 1.739, 9.286], [-4.513, 4.345, 9.286], [-15.047, 1.739, 9.286], [-1.504, 4.345, 9.286], [-12.038, 0.0, 10.894], [-13.543, 2.606, 10.894], [-9.029, 0.0, 10.894], [-10.534, 2.606, 10.894], [-6.019, 0.0, 10.894], [-7.524, 2.606, 10.894], [-3.01, 0.0, 10.894], [-4.514, 2.606, 10.894], [0.0, 0.0, 10.894], [-1.505, 2.606, 10.894], [-12.04, 1.737, 12.442], [-13.547, 4.339, 12.44], [-9.033, 1.743, 12.44], [-10.538, 4.347, 12.439], [-6.025, 1.744, 12.433], [-7.529, 4.351, 12.431], [-3.014, 1.734, 12.435], [-4.518, 4.344, 12.429], [-0.003, 1.728, 12.441], [-1.505, 4.338, 12.442], [-10.536, 0.873, 12.491], [-12.041, 3.475, 12.493], [-7.528, 0.878, 12.489], [-9.033, 3.483, 12.492], [-4.52, 0.87, 12.481], [-6.024, 3.481, 12.484], [-1.508, 0.861, 12.489], [-3.013, 3.47, 12.487], [-13.545, 0.864, 12.502], [-0.002, 3.468, 12.492], [-12.038, -0.004, 14.049], [-13.552, 2.599, 14.049], [-9.031, 0.018, 14.039], [-10.538, 2.616, 14.033], [-6.028, 0.016, 14.024], [-7.53, 2.632, 14.039], [-3.029, -0.015, 14.043], [-4.522, 2.608, 14.028], [-15.058, -0.019, 14.039], [-1.511, 2.579, 14.046], [-10.532, 0.883, 15.651], [-12.048, 3.478, 15.653], [-7.538, 0.913, 15.642], [-9.03, 3.511, 15.679], [-4.528, 0.874, 15.637], [-6.02, 3.512, 15.646], [-1.521, 0.816, 15.654], [-3.023, 3.45, 15.646], [-13.559, 0.84, 15.689], [-0.008, 3.441, 15.66], [-12.043, -0.014, 16.286], [-13.566, 2.587, 16.285], [-9.028, 0.032, 16.29], [-10.563, 2.616, 16.285], [-6.055, 0.047, 16.241], [-7.52, 2.672, 16.285], [-3.07, -0.035, 16.273], [-4.524, 2.627, 16.26], [-0.014, -0.047, 16.326], [-1.524, 2.521, 16.272], [-10.478, 0.906, 17.824], [-12.069, 3.476, 17.827], [-7.476, 1.027, 17.797], [-9.084, 3.482, 17.821], [-4.627, 0.916, 17.812], [-5.921, 3.59, 17.825], [-1.607, 0.709, 17.836], [-2.986, 3.392, 17.816], [-13.513, 0.869, 17.826], [-0.059, 3.346, 17.826], [-16.407, 4.095, 20.157], [-13.887, 5.643, 20.354], [-18.898, 7.391, 20.179], [-23.92, 3.84, 20.365], [-21.379, 5.398, 20.147], [-26.423, 7.347, 20.155], [-16.251, 6.754, 20.059], [-13.795, 3.075, 19.97], [-18.858, 4.791, 19.945], [-23.975, 6.396, 19.97], [-21.561, 2.758, 20.048], [-26.426, 4.758, 19.972], [-17.66, 5.658, 22.184], [-15.092, 7.402, 22.256], [-20.142, 3.861, 22.178], [-25.166, 5.597, 22.217], [-22.711, 7.308, 22.256], [-27.683, 3.904, 22.218], [-15.163, 4.776, 22.211], [-27.65, 6.505, 22.228], [-17.645, 3.044, 22.18], [-22.635, 4.719, 22.207], [-20.166, 6.474, 22.163], [-25.213, 2.992, 22.22], [-16.398, 3.883, 24.271], [-13.89, 5.621, 24.271], [-18.906, 7.358, 24.271], [-23.922, 3.883, 24.271], [-21.414, 5.621, 24.271], [-26.43, 7.358, 24.271], [-16.398, 6.49, 24.271], [-13.89, 3.014, 24.271], [-18.906, 4.752, 24.271], [-23.922, 6.49, 24.271], [-21.414, 3.014, 24.271], [-26.43, 4.752, 24.271], [-17.652, 5.621, 26.376], [-15.144, 7.358, 26.376], [-20.16, 3.883, 26.376], [-25.176, 5.621, 26.376], [-22.668, 7.358, 26.376], [-27.684, 3.883, 26.376], [-15.144, 4.752, 26.376], [-27.684, 6.49, 26.376], [-17.652, 3.014, 26.376], [-22.668, 4.752, 26.376], [-20.16, 6.49, 26.376], [-25.176, 3.014, 26.376]]}, "run_times": ["search of a film's placings with PET-MAD (168 atoms): 57 s on 16 vCPUs (Intel Xeon).", "r²SCAN+rVV10 relaxation of a slab, 5 runs (48 to 168 atoms): 39 to 323 s each on 16 vCPUs (AMD EPYC, Intel Xeon)."]}